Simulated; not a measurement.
{"formula": "Ba3FeO5", "space_group": "Pnma", "property": "band gap", "method": {"name": "HSE06, without phonons or spin–orbit coupling", "program": "dft", "known_error": "In our tests on 44 magnetic insulators of 3d metals, HSE06 missed the measured gap, mostly an edge of absorption, by 0.7 eV on average, and was usually too wide."}, "notes": ["Whether the gap is direct is judged in the zone of the magnetic cell, which is twice as large as the crystal's primitive cell and folds its bands.", "HSE06 can hold up moments and open a false gap in a compound that is really a metal, as many with one d electron or a mixed valence are.", "The remaining notes are on the crystal's structure and ground state.", "Another structure of this formula, one from our own calculations in space group I422, lies 15 meV per atom below the crystal.", "A real form can lie above another if it is made at high pressure or temperature. DFT can also misrank two forms, as r²SCAN puts rutile above anatase, and hcp Co above bcc.", "r²SCAN+U can choose the wrong magnetic order, or give one to a crystal that really has none."], "values": {"band_gap_eV": 1.41, "gap_type": "direct", "least_direct_gap_eV": 1.41, "sizes_of_the_largest_moments_within_atomic_spheres_μB": {"Fe": 2.97, "O": 0.16}}, "structure": {"cell": {"a": 10.433, "b": 8.344, "c": 7.263}, "sites": [["Ba", "4c", 0.0276, 0.25, 0.1235], ["Ba", "8d", 0.1823, 0.0266, 0.5762], ["Fe", "4c", 0.407, 0.25, 0.8007], ["O", "4c", 0.0032, 0.25, 0.4974], ["O", "4c", 0.2341, 0.25, 0.8401], ["O", "4c", 0.2824, 0.25, 0.3387], ["O", "8d", 0.0644, 0.5546, 0.2137]], "relaxed_in": "r²SCAN+U (U = 2.5 eV on Fe)", "starting_structure": "a calculated one from the Materials Project"}, "ground_state": {"method": "r²SCAN+U", "program": "dft", "energy_above_hull_meV_per_atom": 22, "band_gap_eV": 0.31, "magnetic_order": "antiferromagnetic"}, "run_times": {"this_property": ["HSE06 single point with band energies (72 atoms, 4 k-points, bands at 3 k-points, spin-polarised): 2.4 min on 32 vCPUs (AMD EPYC)."]}}